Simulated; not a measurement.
{"material": "amorphous SiO₂/largely crystalline HfO₂ with an oxide layer of 50% Ge and 50% Lu, at 10.9×10¹⁴ cations/cm²", "family": "thinner and thicker dipole layers between amorphous silica and largely crystalline hafnia", "design": {"dopant": "Ge", "codopant": "Lu", "share": 50, "cations": 12}, "added_cations_1e14_per_cm2": {"Ge": 5.44, "Lu": 5.44}, "method": "Learned potentials made this structure. NEP89 quenched the two films, and PET-MAD relaxed them, and then, with every mass set to 25 u, melted the middle of the stack at 5000 K, held it at 3200 K for 4.5 ps, cooled it to 1400 K in 9 ps and then to 100 K, and relaxed it. r²SCAN at 500 eV (PAW, Γ point, dipole correction) then relaxed it for up to 12 steps, towards 0.12 eV/Å. Atoms tagged 0 stayed where the potentials put them, and those tagged 2 moved as one body. The undoped stacks' and crystalline oxides' values were calculated beforehand in the DFT code, with the same PAW files. A threshold shift is the vacuum step of a blank, which is the same stack with a layer of HfO₂, less this stack's. The blank's layer has as many cations as this one. What HSE06 adds to the blank is taken from a blank with eight. No cell was tested for whether bonds still join the silica to the hafnia.", "check_against_measurements": "At this dose the method failed its check. With La, Al and Y, mean shifts from the blank were 0.37 V off, where predicting no shift gives 0.29, though the three came out in the measured order. From the stack with no layer, which wasn't the check's zero, they were 0.20 V off. The measured values were interpolated or scaled from other doses, and the other elements and quantities are unchecked at this one. No measured shift was compared for Ge. No measured shift was compared for Lu.", "limits": "There is no silicon channel, gate metal or fixed charge, and the layer was put at the interface by hand. The potentials have no explicit long-range electrostatics. PET-MAD's energies favour large dipoles more than r²SCAN's do, so it probably exaggerates differences between layers. The slab's free faces can set its gap. The melt's height is fixed by an assumed volume for each oxide, which the added thickness mostly repeats.", "note": "This is one small glass. Its step scatters from glass to glass by 0.6 to 1.2 V, depending on the layer, so only the mean of many is a prediction. A state's shares are as the DFT code divides it among the atoms, and another division would give other shares.", "zero_of_the_shifts": "The blank only adds HfO₂ to HfO₂, which should shift nothing, yet its vacuum step lies 0.41 ± 0.05 V from that of the stack with no layer, for an unknown cause. So the zero of these shifts is unsure by about that much, and those from the blank were mostly more negative than the measured ones. This layer's mean shift is negative from the blank and positive from the stack with no layer, so the calculation doesn't show which way it moves a threshold.", "threshold_shift_of_all_cells_V": {"mean": -0.181, "standard_error": 0.082, "cells": 127, "mean_from_the_stack_with_no_layer": 0.219}, "r2SCAN": {"vacuum_step_hafnia_less_silica_eV": -0.586, "slab_gap_eV": 1.589, "highest_filled_state_shares": {"Si": 0.04, "O": 0.92, "Hf": 0.0, "Lu": 0.03, "Ge": 0.0}, "lowest_empty_state_shares": {"Si": 0.04, "O": 0.53, "Hf": 0.01, "Lu": 0.02, "Ge": 0.4}, "threshold_shift_V": -0.46, "largest_force_left_eV_per_angstrom": 0.984, "dopants": {"Ge": {"effective_coordination_number": 4.07, "oxygen_bond_angstrom": 1.769, "share_of_its_oxygens_on_Si": 0.36, "share_of_its_oxygens_on_Hf": 0.41}, "Lu": {"effective_coordination_number": 5.13, "oxygen_bond_angstrom": 2.22, "share_of_its_oxygens_on_Si": 0.38, "share_of_its_oxygens_on_Hf": 0.52}}, "Si_O_Si_bridges": 38, "oxygens_on_one_Si": 20, "O_O_bonds": 0}, "structure_from_the_learned_potentials": {"cell_angstrom": [10.5, 10.5, 30.0], "elements": "Si O O Si Si Si Si O O Si Si O Si O O O O O O Si O O Si O O O O Si O Si O Si O O O O O O Si O O O Si O Si O Si Si O Si O Si Si O O Si O O O O O O O Si O Si O O O O O O O O O Hf Hf Hf O O O Hf O Hf O Hf O Hf Hf Hf O O O Hf O O Hf Hf O O Hf Hf O O O Hf O O Hf O O Hf O O O O O Hf Hf O O Hf O O Hf O O Hf Hf O O O O O O O O O O O Hf O O O Lu Lu O O O O O O O Lu O O O O Ge Lu O Ge Ge O O O Lu O O Ge O O Lu O Ge Ge O", "tags": "000110000011010101110110011001011111011101001111100011011110010010101010121212222212222122112112112121211122111211212122112212222111211211211122111111111111111111111111111111111", "positions_angstrom": [[0.76, 0.581, 5.727], [4.452, 4.374, 7.893], [8.65, 3.185, 6.616], [8.866, 2.353, 17.641], [9.69, 4.972, 10.345], [4.683, 7.5, 6.426], [5.706, 1.906, 5.819], [0.191, 9.733, 6.434], [2.17, 0.05, 5.074], [8.631, 1.666, 6.027], [5.725, 9.144, 10.511], [4.389, 8.113, 10.394], [9.533, 9.768, 7.576], [4.44, 1.843, 16.27], [4.379, 6.017, 5.813], [10.174, 3.907, 11.404], [1.183, 1.844, 6.652], [0.165, 0.924, 11.212], [8.161, 5.436, 10.959], [7.58, 0.165, 12.157], [5.341, 3.475, 5.555], [5.626, 9.959, 9.084], [6.899, 6.443, 10.542], [3.704, 10.429, 7.329], [3.813, 7.754, 7.782], [5.563, 2.725, 11.75], [0.043, 6.338, 10.246], [9.352, 4.511, 7.22], [2.787, 3.875, 5.916], [9.567, 4.472, 15.374], [4.206, 8.718, 5.436], [6.538, 6.308, 15.04], [10.224, 9.945, 9.0], [4.349, 1.948, 18.743], [7.985, 9.756, 13.489], [6.022, 10.277, 11.683], [7.197, 1.58, 5.276], [6.887, 8.04, 10.868], [3.256, 4.359, 9.025], [5.726, 5.716, 11.372], [8.646, 0.603, 7.269], [3.625, 3.839, 10.487], [1.56, 3.396, 6.863], [2.054, 3.38, 8.409], [3.305, 7.514, 9.278], [2.617, 6.003, 14.507], [1.022, 7.511, 10.837], [4.213, 2.394, 10.97], [1.874, 8.167, 9.574], [7.62, 7.162, 7.575], [9.89, 1.242, 5.034], [4.726, 0.668, 8.359], [2.758, 1.685, 13.424], [4.426, 8.31, 13.292], [8.622, 8.436, 7.572], [10.036, 10.113, 10.61], [6.977, 6.536, 8.922], [4.187, 1.526, 9.582], [7.228, 5.861, 16.466], [9.582, 4.357, 8.816], [0.354, 4.46, 6.584], [0.06, 8.726, 11.301], [4.675, 0.869, 5.1], [4.265, 4.461, 6.268], [8.424, 10.194, 10.861], [3.661, 10.243, 5.704], [3.005, 5.92, 9.351], [8.454, 5.859, 6.991], [0.553, 3.945, 14.855], [5.608, 1.663, 7.436], [7.984, 1.689, 12.574], [6.298, 7.531, 6.688], [5.793, 5.251, 14.06], [6.502, 1.481, 24.964], [4.908, 8.577, 21.32], [5.063, 1.48, 23.438], [3.929, 3.213, 20.685], [10.319, 4.975, 23.434], [6.176, 10.228, 23.151], [8.946, 4.974, 24.902], [3.65, 6.735, 22.959], [10.314, 1.479, 23.435], [5.78, 10.34, 18.382], [5.061, 8.481, 23.444], [3.648, 10.233, 22.956], [7.649, 10.228, 24.536], [8.908, 3.219, 22.951], [9.158, 10.1, 20.687], [7.652, 6.727, 24.536], [7.652, 3.224, 24.534], [3.249, 9.534, 18.851], [10.232, 8.51, 21.316], [3.69, 8.485, 24.916], [3.865, 0.058, 17.268], [5.182, 6.888, 19.398], [8.902, 6.729, 22.952], [1.441, 8.203, 19.01], [6.219, 8.791, 19.8], [1.25, 8.48, 24.963], [3.661, 4.337, 18.861], [2.399, 6.729, 24.541], [7.53, 9.983, 17.174], [6.185, 3.228, 23.143], [2.142, 1.074, 17.309], [3.907, 0.718, 14.08], [0.095, 3.096, 20.456], [0.935, 3.227, 23.143], [6.507, 4.976, 24.964], [8.697, 6.956, 17.4], [6.121, 3.629, 19.813], [0.742, 10.281, 19.469], [2.401, 3.227, 24.537], [0.569, 3.848, 18.683], [8.755, 10.01, 18.682], [0.928, 6.729, 23.15], [3.322, 9.113, 15.86], [0.926, 10.23, 23.15], [6.147, 5.258, 18.618], [2.397, 10.23, 24.54], [8.942, 8.479, 24.907], [2.329, 8.471, 20.892], [6.4, 1.656, 19.432], [3.692, 1.48, 24.912], [3.657, 3.226, 22.955], [3.715, 6.929, 20.896], [6.177, 6.73, 23.153], [1.255, 4.977, 24.963], [10.313, 8.48, 23.436], [5.068, 4.977, 23.44], [8.585, 8.674, 16.027], [7.068, 8.173, 17.981], [7.791, 8.285, 20.738], [8.898, 10.23, 22.949], [4.47, 5.049, 21.372], [10.098, 1.328, 21.335], [6.502, 8.478, 24.966], [2.093, 2.393, 20.629], [9.888, 5.962, 16.027], [1.249, 1.483, 24.965], [4.801, 1.462, 21.183], [1.918, 5.136, 18.211], [9.035, 3.613, 16.678], [3.695, 4.978, 24.908], [8.942, 1.474, 24.909], [3.971, 6.406, 12.607], [9.198, 6.677, 20.72], [10.458, 8.182, 14.126], [7.685, 7.011, 14.063], [7.362, 1.642, 17.492], [1.948, 6.925, 17.352], [5.492, 7.418, 15.621], [1.25, 1.43, 13.797], [3.169, 3.278, 13.862], [10.134, 2.268, 12.668], [2.752, 4.04, 16.579], [5.756, 10.16, 15.64], [9.861, 1.197, 17.024], [10.24, 4.852, 21.293], [4.181, 3.191, 17.402], [6.954, 4.046, 12.631], [7.157, 0.276, 20.589], [8.777, 8.385, 14.248], [4.777, 8.831, 14.873], [2.084, 6.936, 11.887], [2.104, 6.279, 19.837], [3.066, 1.674, 11.839], [1.548, 7.804, 15.429], [5.564, 4.16, 17.075], [10.14, 7.262, 18.827], [2.257, 4.346, 14.875], [0.8, 9.135, 17.11], [8.867, 2.54, 19.259], [2.804, 0.033, 20.826], [8.009, 5.798, 19.002], [5.433, 1.507, 14.703], [0.667, 0.262, 17.72], [8.629, 4.141, 14.108]]}, "structure_after_r2SCAN": {"cell_angstrom": [10.5, 10.5, 30.0], "elements": "Si O O Si Si Si Si O O Si Si O Si O O O O O O Si O O Si O O O O Si O Si O Si O O O O O O Si O O O Si O Si O Si Si O Si O Si Si O O Si O O O O O O O Si O Si O O O O O O O O O Hf Hf Hf O O O Hf O Hf O Hf O Hf Hf Hf O O O Hf O O Hf Hf O O Hf Hf O O O Hf O O Hf O O Hf O O O O O Hf Hf O O Hf O O Hf O O Hf Hf O O O O O O O O O O O Hf O O O Lu Lu O O O O O O O Lu O O O O Ge Lu O Ge Ge O O O Lu O O Ge O O Lu O Ge Ge O", "tags": "000110000011010101110110011001011111011101001111100011011110010010101010121212222212222122112112112121211122111211212122112212222111211211211122111111111111111111111111111111111", "positions_angstrom": [[0.76, 0.581, 5.727], [4.452, 4.374, 7.893], [8.65, 3.185, 6.616], [8.265, 2.114, 17.161], [9.571, 5.086, 10.288], [4.683, 7.5, 6.426], [5.706, 1.906, 5.819], [0.191, 9.733, 6.434], [2.17, 0.05, 5.074], [8.631, 1.666, 6.027], [5.532, 9.043, 10.417], [4.152, 8.128, 10.316], [9.533, 9.768, 7.576], [4.054, 1.822, 15.604], [4.379, 6.017, 5.813], [10.258, 4.172, 11.374], [1.183, 1.844, 6.652], [-0.374, 1.265, 10.952], [7.979, 5.305, 10.878], [7.327, 0.112, 12.009], [5.341, 3.475, 5.555], [5.586, 9.901, 9.02], [6.757, 6.34, 10.428], [3.704, 10.429, 7.329], [3.813, 7.754, 7.782], [4.814, 2.242, 12.444], [-0.441, 6.64, 10.129], [9.352, 4.511, 7.22], [2.787, 3.875, 5.916], [8.987, 4.394, 15.074], [4.206, 8.718, 5.436], [6.156, 6.313, 14.519], [10.209, 9.997, 8.986], [3.894, 1.716, 18.102], [7.84, 9.818, 13.352], [5.781, 10.168, 11.598], [7.197, 1.58, 5.276], [6.657, 7.925, 10.792], [3.268, 4.317, 9.032], [5.534, 5.522, 11.076], [8.646, 0.603, 7.269], [3.665, 3.722, 10.517], [1.56, 3.396, 6.863], [2.054, 3.38, 8.409], [3.139, 7.477, 9.193], [2.166, 5.768, 14.103], [0.749, 7.638, 10.68], [3.781, 2.166, 11.033], [1.665, 8.056, 9.363], [7.62, 7.162, 7.575], [9.89, 1.242, 5.034], [4.726, 0.668, 8.359], [1.89, 1.428, 13.018], [3.981, 8.13, 12.918], [8.622, 8.436, 7.572], [9.857, 10.27, 10.527], [6.923, 6.478, 8.85], [4.232, 1.44, 9.681], [6.95, 5.62, 15.734], [9.582, 4.357, 8.816], [0.354, 4.46, 6.584], [0.141, 9.036, 11.281], [4.675, 0.869, 5.1], [4.265, 4.461, 6.268], [8.237, 10.093, 10.774], [3.661, 10.243, 5.704], [3.006, 5.861, 9.463], [8.454, 5.859, 6.991], [-0.066, 3.765, 14.454], [5.608, 1.663, 7.436], [7.459, 1.714, 12.299], [6.298, 7.531, 6.688], [5.26, 5.277, 13.655], [5.755, 1.21, 24.572], [4.176, 8.326, 20.938], [4.317, 1.209, 23.046], [3.241, 2.897, 20.367], [9.572, 4.704, 23.042], [5.429, 9.958, 22.759], [8.2, 4.703, 24.51], [2.903, 6.464, 22.566], [9.567, 1.208, 23.043], [5.231, 10.071, 17.831], [4.314, 8.21, 23.051], [2.901, 9.962, 22.563], [6.902, 9.957, 24.144], [8.161, 2.948, 22.558], [8.412, 9.852, 20.334], [6.905, 6.456, 24.144], [6.906, 2.953, 24.142], [2.718, 9.391, 18.527], [9.506, 8.264, 20.918], [2.944, 8.214, 24.524], [3.299, -0.07, 17.001], [4.403, 6.739, 18.989], [8.155, 6.458, 22.559], [0.775, 7.953, 18.568], [5.466, 8.574, 19.384], [0.503, 8.209, 24.571], [3.008, 4.029, 18.486], [1.652, 6.458, 24.148], [7.023, 9.702, 16.77], [5.438, 2.957, 22.75], [1.604, 0.952, 16.95], [2.975, 0.375, 13.641], [-0.609, 2.86, 20.072], [0.189, 2.956, 22.751], [5.761, 4.704, 24.571], [8.012, 6.628, 17.105], [5.426, 3.164, 19.61], [0.132, 10.045, 19.055], [1.654, 2.956, 24.145], [-0.138, 3.625, 18.302], [8.132, 9.856, 18.304], [0.181, 6.458, 22.758], [2.996, 8.971, 15.538], [0.179, 9.959, 22.757], [5.292, 4.966, 18.687], [1.65, 9.96, 24.148], [8.196, 8.208, 24.514], [1.578, 8.222, 20.46], [5.926, 1.414, 18.888], [2.945, 1.209, 24.52], [2.91, 2.955, 22.562], [2.993, 6.691, 20.53], [5.43, 6.459, 22.76], [0.508, 4.706, 24.571], [9.566, 8.209, 23.044], [4.321, 4.706, 23.047], [8.143, 8.362, 15.718], [6.51, 7.924, 17.626], [7.042, 8.055, 20.329], [8.152, 9.959, 22.557], [3.954, 4.822, 20.872], [9.375, 1.076, 20.907], [5.756, 8.208, 24.574], [1.376, 2.21, 20.202], [9.533, 5.721, 15.851], [0.503, 1.212, 24.572], [3.911, 1.106, 20.781], [1.242, 4.882, 17.818], [8.4, 3.383, 16.217], [2.949, 4.707, 24.516], [8.195, 1.203, 24.516], [3.573, 6.218, 12.224], [8.472, 6.431, 20.358], [10.066, 7.892, 13.782], [7.251, 7.013, 13.495], [6.806, 1.364, 16.919], [1.411, 6.694, 16.986], [5.287, 7.509, 15.213], [0.429, 1.172, 13.482], [2.38, 2.981, 13.477], [9.556, 2.548, 12.525], [2.169, 3.825, 16.164], [5.317, 10.239, 14.692], [9.354, 1.021, 16.637], [9.536, 4.608, 20.897], [3.673, 3.082, 16.939], [6.478, 3.996, 12.404], [6.415, 0.037, 20.157], [8.42, 8.258, 13.948], [4.355, 8.738, 14.434], [1.701, 6.893, 11.697], [1.449, 5.991, 19.433], [2.388, 1.539, 11.461], [1.166, 7.618, 15.076], [5.036, 4.16, 16.9], [9.486, 6.997, 18.452], [1.641, 4.172, 14.484], [0.35, 8.973, 16.699], [8.111, 2.302, 18.775], [2.047, -0.202, 20.508], [7.176, 5.531, 18.69], [4.482, 1.213, 14.016], [0.147, 0.092, 17.345], [8.123, 4.106, 13.708]]}, "run_times": ["melt and quench of 2 cells with the learned potential PET-MAD, 64 runs (177 atoms): 4,263 to 6,006 s each on 4 vCPUs (AMD EPYC).", "r²SCAN relaxation, 127 runs (177 atoms): 154 to 1,325 s each on 16 vCPUs (AMD EPYC, Intel Xeon).", "HSE06 single point, 4 runs (177 atoms): 616 to 988 s each on 16 vCPUs (AMD EPYC, Intel Xeon).", "r²SCAN relaxation (177 atoms): 655 s on 16 vCPUs (Intel Xeon)."]}